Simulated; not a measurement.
{"formula": "GeSi64", "space_group": "P-43m", "property": "lattice thermal conductivity", "of": {"temperature_K": 300}, "method": {"name": "the phonons' Boltzmann equation with three-phonon, four-phonon and isotope scattering but none by electrons, and wave-like tunnelling between branches, on forces from r²SCAN", "program": "The DFT code, phono3py 4.13 and FourPhonon 1.3, with our own scripts for the force constants", "known_error": "In our test on six metals, against the lattice's part in published calculations that have the electrons' scattering, three came within 15% and three were about 2 to 4 times too high, and four carbides and nitrides that we checked for their high values were 4 to 9 times too high."}, "notes": ["The conductivity is a mean over directions, for the perfect lattice as it is at 0 K, whether or not that survives to this temperature.", "The force constants were fitted to the forces in 22 randomly displaced supercells, without the long-range forces of Born charges, which need a gap.", "In r²SCAN the crystal has no gap, or one of under 0.1 eV. Heat that electrons carry, which is most of a good metal's, is left out, and so is their scattering of phonons. In our test, InAs, InSb and black phosphorus, whose calculated gaps are under 0.1 eV, came within 13% of their measured conductivities. Cu, TiC and θ-TaN came within 15% of the lattice's part in published calculations that have that scattering, but W was 4 times as high. Al was about 2 to 3.5 times as high as published even without it. TiN, HfN, TaC and NbC, which were checked for their high values, were 4 to 9 times as high as published lattice parts.", "The strongest bonds set the cubic forces' share, which says little of a loosely held atom.", "The carriers' medians are weighted by the heat that each mode carries, and that of the free path needn't be the product of the other two. These medians follow whichever modes still carry the heat, so more scattering can raise them.", "Branches are counted from the lowest at each wavevector.", "The phonons' mesh has 125 wavevectors, and a listed mode's share of the heat is that of all its equivalent wavevectors together. The modes nearest Γ also stand for the longer waves that the mesh misses, so their shares, and those of the lowest frequencies, depend on the mesh.", "Tunnelling between branches is in the conductivity, and is left out of the shares of the heat and of the medians.", "This cell is nearly made up of copies of a smaller one, whose branches it folds together, so tunnelling's share isn't settled. In our test, on structures that a learned potential relaxed and with its forces, practically pure MgO, Si and AlN in cells of 16 to 64 atoms got 11 to 25% less conductivity than in their own cells, and up to 22% of it counted as tunnelling, against under 1%.", "An element's sites are numbered in the order in which the structure lists them.", "The heat capacity and the diffusivity too are the vibrations' alone.", "The supercells' electrons are smeared by 0.2 eV, which weakens any anomaly that comes from the Fermi surface.", "Wavevectors q are in the reciprocal axes of the conventional cell."], "structure": {"cell": {"a": 10.92}, "sites": [["Ge", "1a", 0, 0, 0], ["Si", "4e", 0.1324, 0.1324, 0.1324], ["Si", "4e", 0.2563, 0.2563, 0.2563], ["Si", "4e", 0.6249, 0.6249, 0.6249], ["Si", "4e", 0.7496, 0.7496, 0.7496], ["Si", "6f", 0.2546, 0, 0], ["Si", "6g", 0.2504, 0.5, 0.5], ["Si", "12h", 0.2504, 0.5, 0], ["Si", "12i", 0.1264, 0.1264, 0.6239], ["Si", "12i", 0.3765, 0.3765, 0.1245]], "relaxed_in": "r²SCAN", "starting_structure": "a calculated one from the Open Quantum Materials Database"}, "values": {"conductivity_W_per_m_K": 11, "isotopically_pure_conductivity_W_per_m_K": 11, "conductivity_in_100_nm_grains_W_per_m_K": 7.7, "frequency_below_which_heat_is_carried_in_100_nm_grains_cm-1": {"50%": 155, "90%": 292}, "percent_of_heat_by_the_lowest_three_branches_in_100_nm_grains": 10, "lattice_thermal_diffusivity_mm2_per_s": 6.4, "isochoric_heat_capacity_MJ_per_m3_K": 1.66, "heat_carriers": {"median_free_path_nm": 27, "median_speed_km_per_s": 3.1, "median_lifetime_ps": 9.7, "percent_of_heat_capacity_that_carries_half_the_heat": 2.8}, "frequency_below_which_heat_is_carried_cm-1": {"50%": 124, "90%": 255}, "percent_of_heat_by_frequency_cm-1": {"0 to 50": 26, "50 to 100": 9, "100 to 150": 24, "150 to 200": 24, "200 to 250": 5, "250 to 300": 4, "300 to 350": 3, "over 350": 4}, "percent_of_heat_by_branch": {"1": 11, "2": 5, "3": 11, "4": 0, "5": 2, "6": 4, "7 to 195": 67}, "modes_that_carry_the_most_heat": [{"branch": 3, "at": "q = (1/5, 0, 0)", "equivalent_wavevectors": 6, "frequency_cm-1": 47, "speed_km_per_s": 7.5, "lifetime_ps": 57, "percent_of_heat": 10.6}, {"branch": 1, "at": "q = (1/5, 1/5, 0)", "equivalent_wavevectors": 12, "frequency_cm-1": 35, "speed_km_per_s": 3.9, "lifetime_ps": 79, "percent_of_heat": 7.0}, {"branch": 8, "at": "q = (2/5, 1/5, 0)", "equivalent_wavevectors": 24, "frequency_cm-1": 112, "speed_km_per_s": 6.8, "lifetime_ps": 9.7, "percent_of_heat": 3.9}, {"branch": 2, "at": "q = (1/5, 0, 0)", "equivalent_wavevectors": 6, "frequency_cm-1": 31, "speed_km_per_s": 4.8, "lifetime_ps": 34, "percent_of_heat": 2.7}, {"branch": 1, "at": "q = (1/5, 0, 0)", "equivalent_wavevectors": 6, "frequency_cm-1": 31, "speed_km_per_s": 4.8, "lifetime_ps": 34, "percent_of_heat": 2.7}, {"branch": 15, "at": "q = (2/5, 1/5, 1/5)", "equivalent_wavevectors": 24, "frequency_cm-1": 125, "speed_km_per_s": 6.5, "lifetime_ps": 7.2, "percent_of_heat": 2.5}, {"branch": 2, "at": "q = (1/5, 1/5, 0)", "equivalent_wavevectors": 12, "frequency_cm-1": 43, "speed_km_per_s": 4.5, "lifetime_ps": 15, "percent_of_heat": 1.8}, {"branch": 6, "at": "q = (1/5, 1/5, 1/5)", "equivalent_wavevectors": 8, "frequency_cm-1": 94, "speed_km_per_s": 7.4, "lifetime_ps": 7.1, "percent_of_heat": 1.3}], "heat_capacity_weighted_anharmonic_linewidth_percent_of_frequency": 0.8, "cubic_forces_at_classical_thermal_displacements_percent_of_harmonic": 15, "four_phonon_percent_of_heat_carrying_phonons_scattering": 5, "tunnelling_percent_of_conductivity": null}, "ground_state": {"method": "r²SCAN", "program": "dft", "energy_above_hull_meV_per_atom": 70, "magnetic_order": "none"}, "notes_on_the_results": {"notes": ["The conductivity would be 4% higher without four-phonon scattering, and unchanged in the relaxation-time approximation.", "Our own correction for the longest sound waves, which phono3py's mesh samples poorly, gives 8% of the conductivity.", "The grains' walls are taken to scatter every phonon. The conductivity in grains includes 2.2 W/(m K) of tunnelling, which was calculated again with the walls' scattering added to the modes' widths.", "Tunnelling isn't calculated again for the mean values without four-phonon scattering and with one isotope of each element, but is held at 2.2 W/(m K).", "By the fitted force constants, the lowest optical mode at Γ is 73 cm⁻¹, with 71% of its kinetic energy on Ge and 29% on Si (10% on Si1); and the lowest mode of the waves that double the cell, at X, is 60 cm⁻¹, moving the atoms mostly across the wavevector, with 53% of its kinetic energy on Ge and 47% on Si (11% on Si1). A mode can be low because its atoms are heavy, so these shares needn't show which atom is held most loosely.", "A separate calculation of its harmonic spectrum, by frozen waves, found no imaginary mode at its own wavevectors.", "The remaining notes are on the crystal's structure and ground state.", "The ground state's Fermi level lies about 0.3 eV above a gap of about 0.8 eV, with 2 electrons between them for every 65 atoms."]}, "run_times": {"this_property": ["Drawing of randomly displaced supercells: 5 s on 4 vCPUs (Intel Xeon).", "r²SCAN single point, 26 runs: from 53 s (195 atoms, 6 k-points) to 6.0 min (325 atoms, 12 k-points) on 16 vCPUs (AMD EPYC), summing to 58 min.", "phono3py and FourPhonon, phonon Boltzmann transport with three-phonon scattering and randomly sampled four-phonon processes, after a fit of force constants to given forces (65 atoms, 125 three-phonon q-points): 6.0 min on 16 vCPUs (AMD EPYC).", "Together these used 17 vCPU-hours."]}}